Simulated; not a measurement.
{"formula": "Ru2Pt", "space_group": "I4/mmm", "property": "electric field gradients and quadrupole couplings", "method": {"name": "r²SCAN", "program": "dft", "known_error": "These runs use's own PAW data, which differ from the ground state's."}, "notes": ["The gradients are for atoms at rest. Vzz is the tensor's principal value of largest size. A coupling is the size of eQVzz/h, for the isotope's tabulated quadrupole moment Q (Stone, IAEA, INDC(NDS)-0833, 2021).", "Spin–orbit coupling is left out, which can move the gradients at and beside Pt. In our tests it moved some heavy elements' by next to nothing, and Bi's in Bi₂Se₃ by over half.", "We haven't compared a gradient at Pt with measurement, so the known error doesn't cover it."], "caution": "Some of these results are doubtful; see the notes after them.", "structure": {"cell": {"a": 2.703, "c": 11.586}, "sites": [["Ru", "4e", 0, 0, 0.3248], ["Pt", "2a", 0, 0, 0]], "relaxed_in": "r²SCAN", "starting_structure": "a calculated one from the Alexandria database"}, "values": {"sites": {"Ru": {"Vzz_1e21_V_per_m2": -0.25, "asymmetry": 0.0, "isotope": "101Ru", "quadrupole_coupling_size_MHz": 2.77, "highest_NQR_line_MHz": 0.831}, "Pt": {"Vzz_1e21_V_per_m2": 6.63, "asymmetry": 0.0, "Vzz_axis": "along c"}}}, "ground_state": {"method": "r²SCAN", "program": "dft", "energy_above_hull_meV_per_atom": 9, "magnetic_order": "none"}, "notes_on_the_results": {"notes": ["By Löwdin's projections in the DFT code, Pt's d orbitals hold 8.87 electrons, and dxy + dx²−y² − (dxz + dyz)/2 − dz² is 0.00, with z along the axis of Vzz. These counts move charge from anions to cations, so they compare only between sites with like neighbours, and to about 0.03 electron. A positive imbalance makes Vzz more positive, but uneven p orbitals, which aren't counted, often outweigh it.", "The gradient at Pt is what is left of large parts that cancel.", "At Ru, a coarser mesh of k-points may change the gradient by up to a quarter, or by 0.04 × 10²¹ V/m² where it is small."]}, "run_times": {"this_property": ["r²SCAN single point with electric field gradients (3 atoms, 24,696 k-points): 75 s on 4 vCPUs (Intel Xeon).", "r²SCAN single point with electric field gradients on a coarser k-mesh as a check (3 atoms, 9,000 k-points): 50 s on 4 vCPUs (Intel Xeon).", "r²SCAN single point (3 atoms, 4,608 k-points): 10 s on 4 vCPUs (AMD EPYC).", "Together these used 9.0 vCPU-minutes."]}}